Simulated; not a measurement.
{"material": "PdCoO₂ on Cd₂SeTe(001)", "family": "semiconductors under one contact", "design": {"semiconductor": "Cd2SeTe", "face": "(001)", "contact": "PdCoO2"}, "name": "PdCoO₂ on Cd₂SeTe(001)", "semiconductor": "Cd2SeTe", "semiconductor_face": "(001)", "contact": "PdCoO2", "contact_structure": "delafossite", "contact_space_group": "R-3m", "spin": "none, so any magnetic order is left out", "terminating_element": null, "segregated_element": null, "method": "Periodic cells of alternating semiconductor and contact, each with two interfaces and its own orientation of the contact, which takes the strain. The learned potential PET-MAD chose each cell's endings and arrangement. Our DFT code then relaxed all but the semiconductor's middle in r²SCAN (PAW, 480 eV). A barrier joins r²SCAN's Fermi level to the bulk's HSE06 band edges through the electrostatic potential in that middle, with spin–orbit coupling in the valence edge. It and the interface energy are means of the cell's two interfaces. The interface energy is against the bulk semiconductor and the strained contact, whose strain energy is the learned potential's, at the chemical potentials given, which are in the middle of any range that is left free, and against the pure element for any added atoms. That with no reservoir has each cell at the potentials that favour it least, of those that the two crystals allow with the difference between the two mixed elements held as given. A relaxation has settled once its forces are under 0.12 eV/Å and the next step promises under 0.03 eV, or once they are under 0.35 eV/Å and two steps have gained under 0.03 eV.", "check_against_measurements": {"summary": "The calculated electron barriers were compared with 84 published values, for cleanly laid metals and a few silicides on 16 semiconductors, and their difference between two semiconductors under one contact was 0.42 eV off (root mean square), or 0.38 eV without two partly finished cases. Diamond, SiC, GaN and ZnO were then set aside, as their barriers had been 0.6 to 1.2 eV off in separate checks of changing the contact, and on the other eleven it was 0.30 eV off, against 0.58 eV for predicting none, with barriers that were 0.16 eV too low on average, and nearly 0.4 eV on ZnS, ZnTe and CdTe. The difference between two contacts on one III–V crystal was worse than predicting none, and so was that between two nitrides or other such compounds on Si or Ge. On Ge, counting a later comparison, six of the seven contacts that were calculated under 0.35 eV measure 0.49 to 0.60. The ordered alloys, InAs, GaSb, AlSb, AlP, BP, BAs, BeTe, CdSe, the polar faces of CdS, compound contacts on any of these but Si and Ge, hole barriers, interface energies and the effect of changing the face are unchecked.", "properties": {"electron barrier": {"bar": "missed, with an error in a change of 0.42 eV, against a bar of 0.40 and 1.50 for predicting no change, once two partly finished cases are counted", "least_change_taken_as_resolved": "0.45 eV"}}, "failed": {"a barrier's change between two contacts on one III–V crystal": "an error in a change of 0.22 eV, against a bar of 0.40 and 0.17 for predicting no change", "a barrier's change between two nitrides or other such compounds on Si or Ge": "an error in a change of 0.36 eV, against a bar of 0.40 and 0.26 for predicting no change"}}, "notes": ["every interface is clean and at 0 K; the search lets the outer 3 to 4 Å of each crystal mix, which for a reactive metal can take up most or all of the contact, as that may be only 11 Å thick", "the search is short and can miss the lowest arrangement, and the barriers have no image lowering or band bending", "the k-mesh is shifted to leave out the zone's centre, so states at a band's very edge aren't sampled; a negative barrier means that the Fermi level lies in the band, and its size is rough", "VASP supplied the band edges' small steps from the k-mesh to the true extrema, and the spin–orbit shift", "the two mixed elements' chemical potentials differ as the energies of formation of CdSe and CdTe do, or as nearly as the contact allows", "Cd₂SeTe is an ordered crystal, which stands for the alloy with equal parts", "a parent compound's calculated gap is 0.2 to 0.4 eV too narrow, so this crystal's is probably narrower than the real alloy's"], "caution": "Some of these results are doubtful; see the notes after them.", "electron_barrier_eV": 0.31, "hole_barrier_eV": 0.79, "hse06_band_gap_eV": 1.1, "interface_energy_J_per_m2": -1.32, "interface_energy_with_no_reservoir_J_per_m2": 0.65, "values_are": "means over the cells", "cells_without_a_result": 0, "barrier_standard_error_eV": 0.49, "barrier_standard_error_is": "from the difference between a cell's two interfaces", "chemical_potentials_against_the_elements_eV": {"Cd": -0.55, "Se": -0.95, "Te": -0.55, "Pd": -1.44, "Co": -1.44, "O": -0.72}, "cells": [{"contact_face": "(0001)", "contact_strains_percent": [0.7, -3.1], "area_angstrom2": 101.3, "formula": "Cd46Co45O90Pd30Se20Te20", "electron_barrier_eV": 0.31, "hole_barrier_eV": 0.79, "interface_energy_J_per_m2": -1.32, "rough_electron_barriers_at_the_semiconductors_upper_and_lower_faces_from_the_field_in_its_middle_eV": [-0.19, 0.8], "k_mesh": [4, 4, 1], "largest_force_eV_per_angstrom": 0.082, "relaxation_settled": true, "thickest_mixed_layer_angstrom": 0.0, "contact_atoms": 165, "contact_atoms_over_3.6_angstrom_from_the_semiconductors": 109, "structure_from_the_learned_potential": {"lattice_angstrom": [[-9.0, 4.501, 0.0], [-4.5, -9.002, 0.0], [1.478, -4.504, 42.841]], "species": ["O", "O", "O", "O", "O", "O", "O", "O", "O", "O", "O", "O", "O", "O", "O", "Co", "Co", "Co", "Co", "Co", "Co", "Co", "Co", "Co", "Co", "Co", "Co", "Co", "Co", "Co", "O", "O", "O", "O", "O", "O", "O", "O", "O", "O", "O", "O", "O", "O", "O", "Cd", "Cd", "Cd", "Cd", "Cd", "Te", "Te", "Te", "Te", "Te", "Cd", "Cd", "Cd", "Cd", "Cd", "Se", "Se", "Se", "Se", "Se", "Cd", "Cd", "Cd", "Cd", "Cd", "Te", "Te", "Te", "Te", "Te", "Cd", "Cd", "Cd", "Cd", "Cd", "Se", "Se", "Se", "Se", "Se", "Cd", "Cd", "Cd", "Cd", "Cd", "Te", "Te", "Te", "Te", "Te", "Cd", "Cd", "Cd", "Cd", "Cd", "Se", "Se", "Se", "Se", "Se", "Cd", "Cd", "Cd", "Cd", "Cd", "Te", "Te", "Te", "Te", "Te", "Cd", "Cd", "Cd", "Cd", "Cd", "Se", "Se", "Se", "Se", "Se", "Cd", "Cd", "Cd", "Cd", "Cd", "Cd", "O", "O", "O", "O", "O", "O", "O", "O", "O", "O", "O", "O", "O", "O", "O", "Co", "Co", "Co", "Co", "Co", "Co", "Co", "Co", "Co", "Co", "Co", "Co", "Co", "Co", "Co", "O", "O", "O", "O", "O", "O", "O", "O", "O", "O", "O", "O", "O", "O", "O", "Pd", "Pd", "Pd", "Pd", "Pd", "Pd", "Pd", "Pd", "Pd", "Pd", "Pd", "Pd", "Pd", "Pd", "Pd", "O", "O", "O", "O", "O", "O", "O", "O", "O", "O", "O", "O", "O", "O", "O", "Co", "Co", "Co", "Co", "Co", "Co", "Co", "Co", "Co", "Co", "Co", "Co", "Co", "Co", "Co", "O", "O", "O", "O", "O", "O", "O", "O", "O", "O", "O", "O", "O", "O", "O", "Pd", "Pd", "Pd", "Pd", "Pd", "Pd", "Pd", "Pd", "Pd", "Pd", "Pd", "Pd", "Pd", "Pd", "Pd"], "cartesian_positions_angstrom": [[-0.921, -1.634, -16.394], [-5.724, -0.735, -16.398], [-10.514, 0.14, -16.394], [-6.32, -3.469, -16.395], [-6.923, -6.156, -16.388], [-8.452, -1.646, -16.388], [-4.83, -7.956, -16.383], [-11.127, -2.552, -16.382], [-3.029, 0.134, -16.381], [-3.664, -2.561, -16.388], [-4.23, -5.24, -16.376], [-11.714, -5.267, -16.365], [-5.145, 1.963, -16.368], [-9.034, -4.355, -16.366], [-7.846, 1.029, -16.36], [-6.84, -1.934, -15.481], [-2.039, -2.833, -15.476], [-11.634, -1.024, -15.425], [-3.547, 1.656, -15.419], [-5.331, -6.435, -15.42], [-12.241, -3.747, -15.413], [-7.433, -4.64, -15.413], [-8.353, 2.568, -15.398], [-6.23, 0.756, -15.4], [-9.538, -2.832, -15.401], [-4.15, -1.026, -15.4], [-1.421, -0.136, -15.396], [-10.125, -5.528, -15.374], [-4.742, -3.735, -15.38], [-8.946, -0.136, -15.372], [-4.645, 0.484, -14.47], [-8.835, 4.08, -14.464], [-2.541, -1.332, -14.47], [-3.707, -6.72, -14.457], [-6.447, -7.609, -14.458], [-7.91, -3.106, -14.46], [-5.28, -2.212, -14.46], [-9.483, 1.394, -14.452], [-6.747, 2.275, -14.441], [-8.496, -5.827, -14.432], [-3.115, -3.99, -14.436], [-10.076, -1.336, -14.422], [-7.323, -0.447, -14.423], [-5.873, -4.95, -14.409], [-10.658, -3.991, -14.401], [-11.214, -2.434, -12.714], [-6.786, -6.295, -12.705], [-6.803, -2.022, -12.709], [-2.249, -2.611, -12.693], [-6.752, 2.245, -12.333], [-4.508, -6.723, -11.027], [-4.523, -2.279, -11.021], [-9.005, -2.247, -10.965], [-8.914, -6.722, -10.909], [-9.102, 2.23, -10.917], [-4.503, -4.51, -9.299], [-4.544, -8.936, -9.301], [-4.468, -0.062, -9.299], [-9.002, -4.467, -9.225], [-9.009, -0.027, -9.231], [-11.285, -4.496, -7.815], [-11.271, -0.0, -7.792], [-6.739, -4.499, -7.791], [-6.73, -0.002, -7.815], [-2.257, -0.0, -7.791], [-6.75, 2.25, -6.324], [-11.251, -2.25, -6.324], [-6.75, -6.751, -6.324], [-6.75, -2.25, -6.324], [-2.25, -2.25, -6.324], [-4.5, 2.25, -4.631], [-9.0, -2.25, -4.631], [-4.5, -6.751, -4.631], [-4.5, -2.25, -4.631], [-9.0, 2.25, -4.631], [-9.0, -4.501, -2.94], [-9.0, 0.0, -2.94], [-4.5, -4.501, -2.94], [-4.5, 0.0, -2.94], [0.0, 0.0, -2.94], [-11.251, -4.501, -1.47], [-11.251, 0.0, -1.47], [-6.75, -4.501, -1.47], [-6.75, 0.0, -1.47], [-2.25, 0.0, -1.47], [-6.75, 2.25, 0.0], [-11.251, -2.25, 0.0], [-6.75, -6.751, 0.0], [-6.75, -2.25, 0.0], [-2.25, -2.25, 0.0], [-4.5, 2.25, 1.693], [-9.0, -2.25, 1.693], [-4.5, -6.751, 1.693], [-4.5, -2.25, 1.693], [-9.0, 2.25, 1.693], [-9.0, -4.501, 3.384], [-9.0, 0.0, 3.384], [-4.5, -4.501, 3.384], [-4.5, 0.0, 3.384], [0.0, 0.0, 3.384], [-11.251, -4.501, 4.854], [-11.251, 0.0, 4.854], [-6.75, -4.501, 4.854], [-6.75, 0.0, 4.854], [-2.25, 0.0, 4.854], [-6.75, 2.25, 6.324], [-11.251, -2.25, 6.324], [-6.75, -6.751, 6.324], [-6.75, -2.25, 6.324], [-2.25, -2.25, 6.324], [-4.505, 2.22, 8.055], [-9.001, -2.268, 7.964], [-4.5, -6.778, 8.055], [-4.503, -2.226, 8.056], [-8.994, 2.285, 8.051], [-9.062, -0.027, 9.599], [-8.918, -4.486, 9.64], [-4.52, -4.502, 9.687], [-4.308, 0.011, 9.775], [-0.166, -0.008, 9.781], [-11.194, -4.239, 11.1], [-6.798, -0.284, 11.077], [-2.245, -4.517, 11.18], [-6.749, -4.511, 11.225], [-2.241, -0.025, 11.402], [-6.654, -6.594, 12.775], [-2.338, -2.478, 12.774], [-11.301, -2.147, 12.821], [-6.704, -2.342, 12.851], [-7.926, 0.969, 12.95], [-10.101, -5.548, 12.98], [-9.423, 1.309, 14.534], [-8.567, -5.923, 14.528], [-6.736, 2.199, 14.547], [-3.708, -6.796, 14.563], [-5.262, -2.306, 14.57], [-3.117, -4.076, 14.563], [-7.92, -3.18, 14.577], [-10.057, -1.421, 14.579], [-10.64, -4.091, 14.601], [-5.851, -5.033, 14.587], [-7.343, -0.524, 14.589], [-6.43, -7.685, 14.606], [-2.527, -1.424, 14.61], [-4.644, 0.394, 14.613], [-8.832, 3.996, 14.618], [-4.242, -5.28, 15.531], [-10.55, 0.11, 15.548], [-4.829, -7.994, 15.546], [-3.059, 0.115, 15.55], [-5.731, -0.785, 15.57], [-0.923, -1.67, 15.573], [-9.038, -4.383, 15.577], [-8.449, -1.696, 15.576], [-5.137, 1.887, 15.577], [-11.761, -5.281, 15.583], [-3.641, -2.598, 15.577], [-6.343, -3.502, 15.581], [-6.931, -6.185, 15.607], [-11.142, -2.583, 15.618], [-7.842, 1.002, 15.638], [-1.441, -0.158, 16.527], [-11.648, -1.048, 16.529], [-5.334, -6.462, 16.529], [-2.044, -2.874, 16.532], [-4.747, -3.78, 16.531], [-10.138, -5.567, 16.54], [-4.146, -1.07, 16.537], [-3.554, 1.62, 16.543], [-8.956, -0.174, 16.547], [-6.852, -1.972, 16.544], [-7.454, -4.67, 16.549], [-8.344, 2.531, 16.555], [-12.257, -3.772, 16.548], [-9.536, -2.877, 16.554], [-6.245, 0.727, 16.558], [-4.746, -3.78, 18.527], [-7.448, -4.678, 18.539], [-3.55, 1.615, 18.536], [-4.145, -1.077, 18.532], [-9.54, -2.879, 18.542], [-10.141, -5.574, 18.534], [-6.243, 0.722, 18.548], [-6.847, -1.979, 18.536], [-11.644, -1.067, 18.527], [-12.25, -3.778, 18.538], [-8.344, 2.526, 18.544], [-8.948, -0.177, 18.539], [-5.342, -6.472, 18.525], [-1.442, -0.173, 18.524], [-2.046, -2.878, 18.528], [-4.745, -3.779, 20.53], [-7.445, -4.683, 20.536], [-3.546, 1.616, 20.535], [-4.145, -1.083, 20.535], [-9.544, -2.882, 20.537], [-10.145, -5.583, 20.535], [-6.243, 0.717, 20.542], [-6.843, -1.982, 20.537], [-11.643, -1.08, 20.528], [-12.244, -3.783, 20.534], [-8.343, 2.518, 20.539], [-8.942, -0.182, 20.537], [-5.346, -6.482, 20.526], [-1.444, -0.182, 20.528], [-2.043, -2.88, 20.53], [-3.15, -4.062, 21.499], [-5.851, -4.963, 21.501], [-6.451, -7.665, 21.499], [-2.55, -1.363, 21.503], [-7.95, -3.164, 21.505], [-8.551, -5.866, 21.503], [-4.65, 0.435, 21.509], [-5.251, -2.264, 21.508], [-10.052, -1.363, 21.502], [-10.652, -4.064, 21.503], [-6.75, 2.237, 21.508], [-7.35, -0.464, 21.508], [-3.751, -6.763, 21.496], [-8.852, 4.038, 21.502], [-9.452, 1.337, 21.504], [-10.558, 0.157, 22.472], [-4.255, -5.244, 22.464], [-4.856, -7.942, 22.465], [-0.956, -1.644, 22.471], [-6.355, -3.446, 22.479], [-6.954, -6.146, 22.469], [-3.052, 0.156, 22.476], [-3.654, -2.545, 22.476], [-8.458, -1.645, 22.471], [-9.057, -4.345, 22.47], [-5.155, 1.956, 22.476], [-5.755, -0.745, 22.482], [-11.158, -2.543, 22.469], [-11.757, -5.244, 22.474], [-7.856, 1.056, 22.475], [-6.362, -3.461, 24.486], [-9.047, -4.353, 24.466], [-5.151, 1.949, 24.474], [-5.747, -0.757, 24.485], [-11.17, -2.556, 24.468], [-11.754, -5.248, 24.476], [-7.854, 1.048, 24.474], [-8.448, -1.643, 24.466], [-4.25, -5.241, 24.46], [-4.85, -7.957, 24.463], [-0.95, -1.652, 24.47], [-10.557, 0.144, 24.474], [-6.962, -6.153, 24.468], [-3.055, 0.146, 24.481], [-3.658, -2.545, 24.479]]}, "structure_relaxed_in_r2scan": {"lattice_angstrom": [[-9.0, 4.501, 0.0], [-4.5, -9.002, 0.0], [1.478, -4.507, 42.87]], "species": ["O", "O", "O", "O", "O", "O", "O", "O", "O", "O", "O", "O", "O", "O", "O", "Co", "Co", "Co", "Co", "Co", "Co", "Co", "Co", "Co", "Co", "Co", "Co", "Co", "Co", "Co", "O", "O", "O", "O", "O", "O", "O", "O", "O", "O", "O", "O", "O", "O", "O", "Cd", "Cd", "Cd", "Cd", "Cd", "Te", "Te", "Te", "Te", "Te", "Cd", "Cd", "Cd", "Cd", "Cd", "Se", "Se", "Se", "Se", "Se", "Cd", "Cd", "Cd", "Cd", "Cd", "Te", "Te", "Te", "Te", "Te", "Cd", "Cd", "Cd", "Cd", "Cd", "Se", "Se", "Se", "Se", "Se", "Cd", "Cd", "Cd", "Cd", "Cd", "Te", "Te", "Te", "Te", "Te", "Cd", "Cd", "Cd", "Cd", "Cd", "Se", "Se", "Se", "Se", "Se", "Cd", "Cd", "Cd", "Cd", "Cd", "Te", "Te", "Te", "Te", "Te", "Cd", "Cd", "Cd", "Cd", "Cd", "Se", "Se", "Se", "Se", "Se", "Cd", "Cd", "Cd", "Cd", "Cd", "Cd", "O", "O", "O", "O", "O", "O", "O", "O", "O", "O", "O", "O", "O", "O", "O", "Co", "Co", "Co", "Co", "Co", "Co", "Co", "Co", "Co", "Co", "Co", "Co", "Co", "Co", "Co", "O", "O", "O", "O", "O", "O", "O", "O", "O", "O", "O", "O", "O", "O", "O", "Pd", "Pd", "Pd", "Pd", "Pd", "Pd", "Pd", "Pd", "Pd", "Pd", "Pd", "Pd", "Pd", "Pd", "Pd", "O", "O", "O", "O", "O", "O", "O", "O", "O", "O", "O", "O", "O", "O", "O", "Co", "Co", "Co", "Co", "Co", "Co", "Co", "Co", "Co", "Co", "Co", "Co", "Co", "Co", "Co", "O", "O", "O", "O", "O", "O", "O", "O", "O", "O", "O", "O", "O", "O", "O", "Pd", "Pd", "Pd", "Pd", "Pd", "Pd", "Pd", "Pd", "Pd", "Pd", "Pd", "Pd", "Pd", "Pd", "Pd"], "cartesian_positions_angstrom": [[-0.921, -1.636, -16.402], [-5.723, -0.736, -16.405], [-10.512, 0.144, -16.4], [-6.318, -3.465, -16.402], [-6.922, -6.155, -16.398], [-8.449, -1.647, -16.394], [-4.828, -7.954, -16.392], [-11.124, -2.55, -16.393], [-3.03, 0.136, -16.389], [-3.66, -2.562, -16.397], [-4.23, -5.241, -16.383], [-11.713, -5.265, -16.375], [-5.143, 1.965, -16.377], [-9.033, -4.354, -16.375], [-7.845, 1.03, -16.37], [-6.838, -1.933, -15.482], [-2.038, -2.833, -15.478], [-11.631, -1.025, -15.433], [-3.544, 1.658, -15.426], [-5.331, -6.435, -15.426], [-12.239, -3.745, -15.422], [-7.43, -4.639, -15.422], [-8.353, 2.568, -15.406], [-6.227, 0.755, -15.406], [-9.537, -2.831, -15.409], [-4.147, -1.027, -15.408], [-1.419, -0.136, -15.402], [-10.122, -5.526, -15.38], [-4.74, -3.735, -15.387], [-8.944, -0.136, -15.379], [-4.641, 0.484, -14.46], [-8.832, 4.08, -14.456], [-2.538, -1.335, -14.454], [-3.708, -6.721, -14.45], [-6.447, -7.61, -14.449], [-7.909, -3.107, -14.446], [-5.28, -2.212, -14.449], [-9.484, 1.393, -14.437], [-6.748, 2.276, -14.434], [-8.492, -5.828, -14.419], [-3.111, -3.992, -14.424], [-10.078, -1.339, -14.417], [-7.321, -0.45, -14.408], [-5.875, -4.952, -14.403], [-10.661, -3.99, -14.392], [-11.209, -2.449, -12.718], [-6.795, -6.292, -12.709], [-6.805, -2.02, -12.71], [-2.25, -2.635, -12.692], [-6.759, 2.25, -12.338], [-4.506, -6.722, -11.016], [-4.524, -2.275, -10.998], [-9.007, -2.249, -10.941], [-8.919, -6.725, -10.884], [-9.1, 2.228, -10.889], [-4.503, -4.509, -9.289], [-4.544, -8.929, -9.292], [-4.465, -0.063, -9.281], [-9.004, -4.465, -9.209], [-9.007, -0.032, -9.212], [-11.288, -4.496, -7.787], [-11.27, 0.0, -7.765], [-6.738, -4.501, -7.765], [-6.725, -0.003, -7.786], [-2.252, 0.0, -7.764], [-6.75, 2.25, -6.324], [-11.251, -2.25, -6.324], [-6.75, -6.751, -6.324], [-6.75, -2.25, -6.324], [-2.25, -2.25, -6.324], [-4.5, 2.25, -4.631], [-9.0, -2.25, -4.631], [-4.5, -6.751, -4.631], [-4.5, -2.25, -4.631], [-9.0, 2.25, -4.631], [-9.0, -4.501, -2.94], [-9.0, 0.0, -2.94], [-4.5, -4.501, -2.94], [-4.5, 0.0, -2.94], [0.0, 0.0, -2.94], [-11.251, -4.501, -1.47], [-11.251, 0.0, -1.47], [-6.75, -4.501, -1.47], [-6.75, 0.0, -1.47], [-2.25, 0.0, -1.47], [-6.75, 2.25, 0.0], [-11.251, -2.25, 0.0], [-6.75, -6.751, 0.0], [-6.75, -2.25, 0.0], [-2.25, -2.25, 0.0], [-4.5, 2.25, 1.693], [-9.0, -2.25, 1.693], [-4.5, -6.751, 1.693], [-4.5, -2.25, 1.693], [-9.0, 2.25, 1.693], [-9.0, -4.501, 3.384], [-9.0, 0.0, 3.384], [-4.5, -4.501, 3.384], [-4.5, 0.0, 3.384], [0.0, 0.0, 3.384], [-11.251, -4.501, 4.854], [-11.251, 0.0, 4.854], [-6.75, -4.501, 4.854], [-6.75, 0.0, 4.854], [-2.25, 0.0, 4.854], [-6.75, 2.25, 6.324], [-11.251, -2.25, 6.324], [-6.75, -6.751, 6.324], [-6.75, -2.25, 6.324], [-2.25, -2.25, 6.324], [-4.501, 2.214, 8.045], [-9.0, -2.267, 7.946], [-4.5, -6.793, 8.046], [-4.5, -2.22, 8.044], [-8.996, 2.284, 8.04], [-9.05, -0.034, 9.597], [-8.927, -4.483, 9.63], [-4.52, -4.506, 9.672], [-4.299, 0.008, 9.791], [-0.165, -0.018, 9.802], [-11.187, -4.24, 11.076], [-6.796, -0.284, 11.052], [-2.245, -4.529, 11.151], [-6.747, -4.495, 11.2], [-2.237, -0.027, 11.415], [-6.604, -6.564, 12.787], [-2.357, -2.523, 12.799], [-11.312, -2.141, 12.825], [-6.698, -2.338, 12.854], [-7.902, 0.993, 12.948], [-10.103, -5.549, 12.973], [-9.435, 1.314, 14.518], [-8.568, -5.921, 14.52], [-6.734, 2.207, 14.538], [-3.713, -6.794, 14.553], [-5.262, -2.302, 14.559], [-3.12, -4.072, 14.546], [-7.924, -3.18, 14.561], [-10.057, -1.417, 14.565], [-10.64, -4.089, 14.584], [-5.852, -5.035, 14.567], [-7.344, -0.527, 14.564], [-6.435, -7.685, 14.599], [-2.535, -1.418, 14.603], [-4.648, 0.401, 14.59], [-8.83, 3.991, 14.59], [-4.244, -5.278, 15.535], [-10.555, 0.112, 15.544], [-4.831, -7.997, 15.549], [-3.066, 0.118, 15.551], [-5.733, -0.781, 15.566], [-0.925, -1.667, 15.569], [-9.039, -4.381, 15.571], [-8.45, -1.694, 15.569], [-5.137, 1.888, 15.575], [-11.765, -5.278, 15.577], [-3.644, -2.595, 15.578], [-6.346, -3.5, 15.573], [-6.932, -6.185, 15.603], [-11.143, -2.581, 15.611], [-7.846, 1.004, 15.626], [-1.443, -0.164, 16.532], [-11.648, -1.05, 16.533], [-5.338, -6.463, 16.533], [-2.048, -2.877, 16.534], [-4.754, -3.782, 16.531], [-10.139, -5.565, 16.537], [-4.151, -1.069, 16.537], [-3.558, 1.622, 16.544], [-8.958, -0.172, 16.542], [-6.856, -1.976, 16.539], [-7.455, -4.669, 16.542], [-8.344, 2.529, 16.55], [-12.255, -3.774, 16.549], [-9.539, -2.876, 16.549], [-6.25, 0.727, 16.555], [-4.749, -3.779, 18.529], [-7.45, -4.677, 18.537], [-3.553, 1.616, 18.538], [-4.149, -1.075, 18.534], [-9.541, -2.877, 18.542], [-10.14, -5.571, 18.533], [-6.247, 0.724, 18.547], [-6.85, -1.979, 18.534], [-11.644, -1.067, 18.531], [-12.251, -3.778, 18.54], [-8.344, 2.526, 18.544], [-8.948, -0.174, 18.539], [-5.345, -6.471, 18.529], [-1.442, -0.174, 18.529], [-2.049, -2.878, 18.53], [-4.746, -3.779, 20.534], [-7.445, -4.682, 20.537], [-3.546, 1.618, 20.538], [-4.145, -1.082, 20.539], [-9.545, -2.881, 20.538], [-10.145, -5.582, 20.537], [-6.244, 0.718, 20.543], [-6.843, -1.981, 20.539], [-11.645, -1.079, 20.532], [-12.245, -3.781, 20.538], [-8.344, 2.52, 20.54], [-8.943, -0.181, 20.538], [-5.346, -6.481, 20.532], [-1.446, -0.181, 20.534], [-2.045, -2.88, 20.534], [-3.15, -4.063, 21.508], [-5.851, -4.964, 21.508], [-6.451, -7.665, 21.508], [-2.55, -1.364, 21.51], [-7.949, -3.164, 21.511], [-8.55, -5.865, 21.51], [-4.65, 0.435, 21.515], [-5.25, -2.265, 21.514], [-10.051, -1.363, 21.508], [-10.651, -4.064, 21.509], [-6.75, 2.237, 21.512], [-7.349, -0.464, 21.513], [-3.751, -6.764, 21.505], [-8.851, 4.037, 21.509], [-9.451, 1.337, 21.509], [-10.557, 0.154, 22.481], [-4.256, -5.247, 22.476], [-4.857, -7.946, 22.477], [-0.956, -1.647, 22.48], [-6.356, -3.449, 22.489], [-6.954, -6.149, 22.481], [-3.054, 0.153, 22.487], [-3.655, -2.548, 22.487], [-8.457, -1.648, 22.48], [-9.057, -4.348, 22.48], [-5.156, 1.954, 22.483], [-5.755, -0.748, 22.49], [-11.157, -2.546, 22.479], [-11.756, -5.247, 22.484], [-7.857, 1.053, 22.484], [-6.363, -3.462, 24.505], [-9.047, -4.353, 24.486], [-5.15, 1.95, 24.492], [-5.747, -0.756, 24.503], [-11.17, -2.558, 24.488], [-11.754, -5.249, 24.496], [-7.854, 1.047, 24.492], [-8.447, -1.643, 24.485], [-4.25, -5.241, 24.482], [-4.849, -7.958, 24.485], [-0.949, -1.652, 24.488], [-10.558, 0.143, 24.493], [-6.962, -6.154, 24.489], [-3.056, 0.145, 24.5], [-3.657, -2.546, 24.5]]}}], "notes_on_the_results": {"notes": ["at electron barriers under 0.14 eV the Fermi level is inside r²SCAN's own conduction band, whose electrons may hold the barrier up", "a negative interface energy may mean that the two crystals gain by reacting, or may come from where a free chemical potential was put in its range. The barrier is that of the arrangements found, and another search could give a different one", "the search could add or remove atoms at the chemical potentials given, as if from a reservoir, and the interface energy includes what that gained; had the two crystals been their only source, with pure elements left over or the alloy's proportions shifted, the same cells would give 0.65 J/m², or less if those elements reacted in turn", "along (001) this ordered alloy is a stack of pure planes, and the search tried only three of each face's four endings, so which parent compound's layer meets the contact, and a surplus of up to a plane, may come from that limit or from only a slight preference"]}, "run_times": ["structure search with the learned potential PET-MAD (251 atoms): 1,544 s on 16 vCPUs (AMD EPYC).", "r²SCAN relaxation in our DFT code (251 atoms): 479 s on 60 vCPUs (Intel Xeon).", "r²SCAN single point in our DFT code (251 atoms): 8,370 s on 60 vCPUs (Intel Xeon)."]}